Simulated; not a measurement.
{"formula": "K2NaCeCl6", "space_group": "P2_1/c", "property": "magnetic ground state among collinear orders", "method": {"name": "r²SCAN+U (U = 1 eV on Ce)", "program": "dft", "known_error": "On oxides and halides of Ce and uranium we have tested it on only two measured magnets, which are too few to give its error."}, "notes": ["The moments are spins alone, and a site's is that within a sphere whose radius is about 0.4 of its atom's shortest bond.", "This is the lowest state found from seven collinear starts.", "The electrons with a U may settle in several states, and this is the lowest that a search found in this cell. The moment on Ce is the spin alone, without the orbital moment, which opposes the spin and is usually larger.", "In our tests on UO₂, CeO₂ and CeF₃, the gap in r²SCAN+U was about 1 to 3 eV too narrow (against the measured gaps in Chen and Kaltsoyannis, J. Phys. Chem. C 126, 11426, 2022; Lukens et al., Chemical Science, 2023; and Itoh et al., Journal of Luminescence, 2009)."], "caution": "Some of these results are doubtful; see the notes after them.", "values": {"magnetic_order": "ferromagnetic", "kind_of_order_is_decided_in_this_method": false, "net_moment_μB_per_formula_unit": 1.0, "magnetisation_T": 0.039, "site_moments_μB": {"Ce": 0.99}}, "structure": {"cell": {"a": 7.302, "b": 7.727, "c": 12.677, "beta": 123.94}, "sites": [["K", "4e", 0.2188, 0.0753, 0.7459], ["Na", "2a", 0, 0, 0], ["Ce", "2d", 0.5, 0, 0.5], ["Cl", "4e", 0.1391, 0.1949, 0.4444], ["Cl", "4e", 0.2497, 0.7022, 0.4401], ["Cl", "4e", 0.3641, 0.038, 0.2499]], "relaxed_in": "r²SCAN+U (U = 1 eV on Ce)", "starting_structure": "a calculated one from the Alexandria database"}, "ground_state": {"method": "r²SCAN+U", "program": "dft", "energy_above_hull_meV_per_atom": 27}, "notes_on_the_results": {"notes": ["The magnetic order is undecided, since the lowest states are too close to rank with confidence. One of them has opposed spins and no net moment, and the values are for another. The spins lie 7.3 Å or more apart and hardly couple, so they would be paramagnetic at all but the lowest temperatures."]}}